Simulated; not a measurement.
{"material": "amorphous Zn₄₄In₃₀Ga₁₅Al₁₁ oxide", "family": "amorphous oxide semiconductors", "design": {"base": "Zn", "second": "In", "second_percent": 30, "third": "Al", "third_percent": 11, "fourth": "Ga", "fourth_percent": 15}, "nominal_atomic_percent": {"Al": 4.82, "Ga": 6.58, "In": 13.16, "O": 56.14, "Zn": 19.3}, "method": "One cell of this glass, which learned potentials quenched from the melt and DFT then relaxed. One cell's values scatter about the glass's. Springs kept the hot anions from pairing. So fast a quench leaves more disorder than a real glass has, and the composition may really crystallise or unmix. VASP then calculated the cells in r²SCAN+rVV10 at one k-point, without spin. A cell counts as relaxed if no force is over 0.15 eV/Å. A learned potential proposes how the ions follow a strain or a field, and directions in which it slides are pinned. That can leave one cell's modulus a fifth too high. The moduli are Voigt's averages, an upper bound. Neighbours are counted within 1.32 times the cation's usual distance to its three nearest anions, and their means are over the cations. The mean bond length averages each kind of bond's median. The formation energy is from the elements' crystals and molecules, whose runs had their own cutoff and k-meshes, with no correction. The electrons' responses are plain r²SCAN's. The spectrum is of independent electrons on a finer mesh, with the empty bands raised by HSE06's shift. Tauc's line is fitted where α is 30,000 to 200,000 per cm, and no gap is given where it ends well below the cells' lowest transitions. The index is at 633 nm, from ε∞ in a finite field, with that spectrum's dispersion.", "check_against_measurements": {"summary": "Against measurements on dense films and bulk glasses of oxides and oxynitrides, this method's mean error, and its root-mean-square error in a change, were: density 1% low and 5% (45 cases); Young's modulus 18% low and 21% (29 cases); index 1% high and 3% (34 cases); dielectric constant κ 3% low and 37% (76 cases); Tauc gap 13% low and 23% (31 cases, and 1 with no value). Over amorphous materials of all sorts, they were 1% high and 2% for 50 bond lengths, and 1% high and 13% for 53 coordination numbers. No formation energy or thermal conductivity was compared.", "properties": {"density": {"bar": "met", "least_change_taken_as_resolved": "12%"}, "Young's modulus": {"bar": "missed, with an error in a change of 21% (23% among films), against a bar of 11% and 64% for predicting no change", "least_change_taken_as_resolved": "26%"}, "refractive index": {"bar": "missed, with an error in a change of 4.1% among films, against a bar of 3.5% and 19% for predicting no change", "least_change_taken_as_resolved": "7%"}, "dielectric constant κ": {"bar": "missed, with an error in a change of 37% (45% among films), against a bar of 15% and 90% for predicting no change", "least_change_taken_as_resolved": "57%"}, "mean bond length": {"bar": "missed, with an error in a change of 2.7% among films, against a bar of 2% and 22% for predicting no change", "least_change_taken_as_resolved": "4%"}, "mean coordination number": {"bar": "missed, with an error in a change of 13% (15% among films), against a bar of 10% and 69% for predicting no change", "least_change_taken_as_resolved": "17%"}}}, "atoms_in_the_cell": {"Al": 5, "Ga": 6, "In": 13, "O": 55, "Zn": 19}, "density_g_per_cm3": 5.763, "youngs_modulus_gpa": 106.409, "mean_coordination": 4.744, "mean_bond_length_angstrom": 2.007, "formation_energy_ev_per_atom": -1.916, "bulk_modulus_gpa": 107.072, "shear_modulus_gpa": 39.872, "failures": [], "structure_from_the_learned_potential": {"cubic_cell_side_angstrom": 10.651, "positions_angstrom": {"Al": [[1.276, 1.946, 3.098], [1.934, 7.91, 1.307], [5.135, 8.843, 5.313], [2.515, 2.078, 7.746], [4.482, 1.998, 10.471]], "Ga": [[7.24, 9.188, 8.586], [3.526, 5.419, 10.595], [9.943, 5.443, 4.665], [4.47, 9.266, 10.224], [6.498, 9.615, 2.574], [9.393, 6.146, 9.419]], "In": [[7.906, 6.348, 1.966], [0.358, 9.788, 3.788], [0.128, 2.215, 6.107], [1.511, 5.341, 7.852], [1.845, 2.901, 10.621], [9.942, 0.754, 8.946], [2.325, 7.137, 4.505], [7.323, 6.441, 6.737], [7.763, 3.592, 9.738], [10.202, 8.309, 6.821], [4.865, 4.083, 7.696], [3.479, 0.995, 4.954], [9.426, 8.905, 0.734]], "O": [[9.452, 9.624, 5.204], [5.521, 3.415, 3.341], [6.924, 5.077, 0.596], [5.585, 7.574, 6.467], [6.272, 6.429, 3.219], [8.325, 8.028, 7.713], [4.223, 10.084, 6.193], [7.422, 1.766, 4.985], [2.805, 9.311, 0.562], [6.6, 9.333, 4.434], [3.206, 8.652, 8.62], [4.736, 0.372, 3.374], [7.777, 5.48, 8.569], [1.185, 1.76, 9.005], [5.29, 8.923, 1.379], [1.902, 4.927, 9.848], [8.914, 6.82, 5.374], [1.353, 8.605, 5.729], [9.343, 3.876, 5.497], [9.189, 1.526, 7.161], [0.729, 2.867, 1.715], [0.555, 7.858, 0.212], [3.382, 5.547, 6.963], [3.182, 1.443, 0.843], [8.436, 3.081, 2.171], [4.031, 8.207, 4.091], [4.785, 5.695, 9.247], [1.612, 3.458, 6.923], [2.004, 0.33, 3.363], [8.469, 7.182, 10.649], [3.805, 3.866, 0.852], [6.293, 4.704, 6.123], [1.267, 8.056, 2.919], [4.13, 2.199, 6.685], [0.998, 5.675, 5.307], [8.298, 9.997, 9.908], [0.29, 9.683, 8.295], [2.53, 2.803, 4.028], [1.857, 0.885, 6.51], [9.658, 5.566, 2.843], [3.639, 2.73, 9.052], [3.247, 6.715, 1.231], [3.563, 5.39, 4.012], [6.562, 2.825, 8.101], [8.127, 8.453, 2.394], [8.833, 1.844, 10.319], [10.227, 10.454, 1.874], [5.835, 8.241, 9.358], [5.09, 0.353, 9.727], [9.695, 4.525, 10.241], [10.504, 1.67, 4.122], [7.2, 0.558, 2.009], [10.615, 6.611, 8.111], [6.855, 10.451, 7.346], [6.138, 2.487, 0.171]], "Zn": [[6.492, 3.594, 1.737], [8.098, 0.217, 5.948], [3.429, 10.573, 1.994], [8.229, 8.296, 4.345], [2.547, 4.342, 5.323], [6.528, 6.473, 9.914], [1.502, 8.886, 9.529], [4.71, 7.309, 2.474], [7.021, 0.718, 10.65], [6.182, 1.59, 3.525], [5.514, 5.122, 4.405], [3.674, 3.84, 2.738], [5.424, 0.988, 7.653], [7.574, 3.101, 6.446], [9.088, 1.318, 1.6], [8.795, 2.707, 3.972], [2.446, 9.653, 6.99], [4.323, 7.201, 7.891], [9.952, 4.187, 1.467]]}}, "structure_relaxed_by_dft": {"cubic_cell_side_angstrom": 10.63, "positions_angstrom": {"Al": [[1.275, 1.93, 3.084], [1.913, 7.868, 1.309], [5.14, 8.833, 5.322], [2.506, 2.076, 7.719], [4.453, 2.017, 10.464]], "Ga": [[7.218, 9.165, 8.569], [3.526, 5.398, 10.561], [9.936, 5.434, 4.667], [4.445, 9.251, 10.203], [6.458, 9.619, 2.586], [9.393, 6.149, 9.405]], "In": [[7.899, 6.342, 1.965], [0.36, 9.767, 3.787], [0.125, 2.204, 6.095], [1.513, 5.34, 7.808], [1.809, 2.898, 10.579], [9.9, 0.751, 8.925], [2.339, 7.123, 4.512], [7.32, 6.413, 6.729], [7.748, 3.588, 9.735], [10.177, 8.298, 6.804], [4.868, 4.071, 7.673], [3.489, 0.993, 4.938], [9.399, 8.901, 0.739]], "O": [[9.439, 9.605, 5.192], [5.486, 3.408, 3.342], [6.903, 5.078, 0.605], [5.593, 7.558, 6.459], [6.281, 6.424, 3.232], [8.315, 7.997, 7.717], [4.226, 10.075, 6.195], [7.402, 1.767, 4.975], [2.776, 9.267, 0.559], [6.604, 9.339, 4.453], [3.19, 8.629, 8.602], [4.745, 0.36, 3.35], [7.777, 5.455, 8.558], [1.168, 1.748, 8.97], [5.272, 8.897, 1.374], [1.897, 4.919, 9.808], [8.909, 6.814, 5.374], [1.356, 8.582, 5.723], [9.332, 3.867, 5.495], [9.153, 1.53, 7.142], [0.724, 2.865, 1.713], [0.531, 7.816, 0.214], [3.391, 5.532, 6.925], [3.137, 1.426, 0.83], [8.41, 3.104, 2.166], [4.037, 8.205, 4.094], [4.786, 5.672, 9.214], [1.607, 3.451, 6.906], [2.012, 0.322, 3.371], [8.447, 7.176, 0.003], [3.806, 3.831, 0.829], [6.294, 4.684, 6.113], [1.264, 8.03, 2.925], [4.123, 2.216, 6.648], [1.015, 5.66, 5.314], [8.276, 9.98, 9.891], [0.274, 9.665, 8.281], [2.526, 2.796, 4.009], [1.86, 0.881, 6.484], [9.658, 5.579, 2.84], [3.624, 2.719, 9.022], [3.237, 6.683, 1.232], [3.558, 5.39, 3.979], [6.549, 2.808, 8.105], [8.102, 8.446, 2.39], [8.819, 1.847, 10.306], [10.231, 10.444, 1.863], [5.809, 8.218, 9.337], [5.067, 0.361, 9.714], [9.695, 4.515, 10.219], [10.481, 1.66, 4.106], [7.205, 0.565, 2.004], [10.611, 6.617, 8.092], [6.834, 10.428, 7.331], [6.116, 2.488, 0.177]], "Zn": [[6.456, 3.599, 1.739], [8.055, 0.195, 5.908], [3.41, 10.536, 1.983], [8.215, 8.272, 4.327], [2.567, 4.316, 5.309], [6.521, 6.469, 9.903], [1.481, 8.847, 9.506], [4.701, 7.28, 2.476], [6.996, 0.719, 10.624], [6.183, 1.6, 3.5], [5.507, 5.108, 4.404], [3.651, 3.843, 2.716], [5.404, 0.99, 7.65], [7.579, 3.07, 6.46], [9.085, 1.332, 1.602], [8.771, 2.714, 3.963], [2.441, 9.638, 6.983], [4.324, 7.189, 7.875], [9.941, 4.198, 1.47]]}}, "run_times": ["melt and quench on the learned potential PET-MAD-S 1.6 (with VASP's single points, to correct its pressure), 6 runs (98 to 103 atoms): 1,934 to 5,666 s each on 16 vCPUs (AMD EPYC, Intel Xeon).", "r²SCAN+rVV10 relaxation in VASP, 6 runs (98 to 103 atoms): 814 to 7,327 s each on 16 vCPUs (AMD EPYC, Intel Xeon).", "r²SCAN response to a field in VASP, 4 runs (98 atoms): 1,669 to 2,916 s each on 16 vCPUs (AMD EPYC, Intel Xeon).", "r²SCAN+rVV10 force constants in VASP, 4 runs (98 atoms): 1,502 to 1,772 s each on 16 vCPUs (AMD EPYC, Intel Xeon).", "r²SCAN+rVV10 elastic constants in VASP, 6 runs (98 to 103 atoms): 2,387 to 3,472 s each on 16 vCPUs (AMD EPYC, Intel Xeon).", "HSE06 levels in VASP, 4 runs (98 atoms): 177 to 350 s each on 16 vCPUs (AMD EPYC, Intel Xeon).", "r²SCAN optical spectrum in VASP, 4 runs (98 atoms): 1,720 to 3,541 s each on 16 vCPUs (AMD EPYC, Intel Xeon)."]}